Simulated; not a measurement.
{"film": "amorphous InGaZnO₄", "defect": "one added H", "series": "Added H atoms in amorphous InGaZnO₄, from site to site", "method": "Plane-wave PAW DFT in our DFT code, at the one k-point (¼, ¼, ¼) and at the film's own fixed lattice. r²SCAN found the structures, with the middle of a smooth cutoff at 330 eV in the searches and then at 540 eV. HSE06, DD-PBE0 and HISS are single points at those structures, at 510 eV. DD-PBE0 has 1/ε∞ = 0.276 of exact exchange, by the film's calculated ε∞, and HISS is a double range-separated hybrid. An even number of electrons was relaxed without spin, and then tested for a lower magnetic state in r²SCAN, but in the hybrids only at saddles with a narrow gap. \"HSE06, relaxed\" is no single point, but has each structure converged again in HSE06. At each charge DFT relaxed starting structures about the site, and for a full shell that stayed there a learned potential proposed more. The lowest form at the site was taken, which needn't be the lowest in the cell. Where hops were searched, it then settled, step by step, into any lower minimum that it reaches with its electrons kept, either over less than 0.2 eV or, if that minimum is no hop away, by a way no higher than its lowest hop. Values are for the settled form unless they say otherwise. H was searched throughout one sphere, of radius 3.5 Å about an O, so its forms lie at different places. At +1 it's a hydroxyl. At −1 it was searched as H⁻ on metal, and separately as a hydroxyl beside two electrons that metals trap within 4.2 Å of the H, and a level takes the lower of those in each method unless it says otherwise. That second search mostly began by drawing two metals together as the O between them made way. It had no learned potential, hops or settling, so how fast its form arises is unknown, and charge 0 wasn't started from it. A formation energy has the Fermi level at the conduction edge, counts O from ½O₂ and H from ½H₂ at rest, and has Kumagai and Oba's correction for a charge's images. A level (q/q′) is the Fermi level at which those charges tie. Levels are counted from the same method's conduction edge in the perfect cell, with its atoms at rest, so a negative one is in the gap and a positive one in the band. That edge is at Γ, from a 2×2×2 mesh. Electrons that spread over more than a quarter of the atoms are the band's, and give no value. Atoms' shares and charges, lengths and harmonic wavenumbers are r²SCAN's. A free energy adds the ideal gas and three modes for each atom that comes or goes, and no other change in the film's vibrations or edges. To see whether the glass itself had relaxed, each full shell's form was undone, with any missing O put back in the best of up to 25 holes. A form one hop away wasn't, and may include such a gain. It's the end of one of the lowest few hops, and others may end lower. In, Ga and Zn count as bonded to O within 2.65, 2.35 and 2.5 Å, and to H within 2.45, 2.2 and 2.25. A bond to O is broken or made if it passes that by 0.15 Å on both sides. Coordinates are in Å from the O, the vacant site, the H or the middle of two H.", "film's_making": "The film is modelled by 8 cubic, periodic and stoichiometric cells of 168 atoms, with no surface and no hydrogen of their own. A learned potential cooled each from a melt, at 10 K/ps from 1,900 to 700 K, at no pressure. r²SCAN relaxed the cells to zero pressure, though a cube keeps a shear stress of about 1 GPa, and aged them: it put a vacancy (neutral, and +2) or a proton at each O, or a hydride beside each metal atom, relaxed, undid that and relaxed again, and kept any form that was over 0.04 eV lower with no O–O or metal–metal bond. A wider search can still find lower ones. A sputtered or ALD film isn't made so, and its structure may differ.", "known_errors": "At 34 sites r²SCAN's search was repeated with twice the effort and another seed. Of their 60 forms, 49 kept their energy within 0.05 eV. Seven came out lower, by up to 0.4 eV (about 30% of r²SCAN's gap), and four higher, by up to 0.75. Forms in five compositions were relaxed again in cells eight times as large, in r²SCAN at the lower cutoff and with no new search. Some bare vacancies then gave their electrons to the band, and fell by 0.4 to 1.5 eV (30% of r²SCAN's gap or more), so the small cell can hold forms that a film wouldn't. They were all three neutral ones whose filled level lay within 0.3 eV of the conduction edge, three of 13 from there to 0.7, and seven of nine at +1 within 0.6, but none of 13 deeper forms. With electrons kept at the defect, 39 levels moved by 0.05 eV (root mean square; 4% of that gap), and 81 formation energies by 0.06, but 20 others, in which more than five atoms move over 0.5 Å, by 0.18 (15%). At the same structures, 16 r²SCAN levels differed in VASP by 0.04 eV, and 40 formation energies by 0.07 (root mean squares; 3 and 5% of the gap). From each method's conduction edge, 29 levels lay on average 0.57 eV higher in r²SCAN than in the RPA with G₀W₀'s edge, and 0.40 higher in HSE06 (19 and 14% of G₀W₀'s gap). DD-PBE0's and HISS's differed from the RPA's by 2 and 5% of it (root mean squares), though their gaps are 17% wider. Those tests were made before the hydroxyl was searched at −1. With about twice the starts its energy stayed within 0.05 eV at 17 of 24 sites, fell at six, by up to 0.3 eV (about 25% of r²SCAN's gap), and rose at one, by 0.4. A site then also starts from the whole cell's other minima, which lowered about one in eight, by a median of 0.3 eV and up to 1.2. Others may be missed by as much. In cells eight times as large, 20 forms with two electrons trapped beside one H were relaxed again too. Five of the nine whose filled level lay over r²SCAN's conduction edge or within 0.3 eV of it gave them to the band, but none of 11 deeper ones. With their electrons kept, their levels moved by 0.05 eV (root mean square; 3% of r²SCAN's gap). With the hydroxyl, 13 r²SCAN levels differed in VASP by 0.02 eV (2% of the gap), and 11 lay on average 0.57 eV over the RPA's, HSE06's 0.36 over, DD-PBE0's 0.04 under and HISS's 0.06 over (19, 12, 1 and 2% of G₀W₀'s gap). The correction for images puts its whole charge at the H, which by a model of two point charges lowers its level by about 0.02 eV.", "lab_check": "We found no measured thermodynamic level or formation energy of this defect in an amorphous film, so those and their trends with composition are unchecked. r²SCAN and HSE06 make H a shallow donor in crystalline ZnO, In₂O₃ and β-Ga₂O₃, as H or muonium is observed to be, while DD-PBE0 and HISS put its (+1/−1) level 0.3 eV under β-Ga₂O₃'s conduction edge. In dense amorphous InGaZnO₄ each method makes the lowest H⁺ stabler than the lowest H⁻ up to the conduction edge, in all eight cells, and in HSE06 no neutral atom was stable at any of 58 sites, as measured carriers and muons imply. A hydroxyl beside two trapped electrons, which was searched after that check, is stabler than the cell's lowest H⁺ at the edge in one of them in DD-PBE0 and HISS, and in none in r²SCAN or HSE06. With no bar set, H⁻'s filled level there (at the 50 or so sites where it stood out from the valence band) was on average 27% shallower in HSE06 than a measured state that grows with H but may be OH's, and 3 to 6% deeper in HISS and DD-PBE0. Five of hydrogen's harmonic wavenumbers in crystalline ZnO and In₂O₃ were 5.3% from measured ones in r²SCAN (root mean square, with the stretches' anharmonicity taken out), which just misses our bar of 5%. HSE06's gap of amorphous InGaZnO₄ is 21% under measured ones, and DD-PBE0's and HISS's are 8 to 9% over.", "cell": {"atoms": "In24 Ga24 Zn24 O96", "side_Å": 12.93, "film's_density_g/cm³": 5.84}, "site": "cell 2, site 164, an O that was chosen at random, apart from its cell's others", "cell's_gap_eV": {"r²SCAN": 1.43, "HSE06": 2.58, "DD-PBE0": 3.53, "HISS": 3.49, "HSE06, relaxed": 2.64}, "calculated_static_permittivity_in_the_correction": 13.1, "charges": [{"charge": "+1", "starting_structures": "57, of which 10 went to another place or bonding", "hydrogen_is": "a hydroxyl", "hydrogen": [{"nearest_O_Å": 0.97, "next_O_Å": 2.23, "between_those_O_Å": 3.15, "nearest_O's_metals": "Zn at 2.00 Å (4 O), In at 2.17 Å (5 O)", "Bader_charge_e": 0.59}], "from_the_chosen_site_Å": 2.41, "film's_change": {"furthest_move": "Zn by 1.22 Å", "move_over_0.5_Å": "2 Zn, 1 Ga and 1 O", "bonds_broken": "1 Ga–O and 1 Zn–O", "bonds_made": "1 Ga–O and 2 Zn–O"}, "atoms_within_3.5_Å_xyz": "H 0.00 0.00 0.00; O 0.05 -0.39 -0.89; O 0.70 0.66 2.01; O -1.58 1.67 0.21; Zn 1.14 -2.04 -0.61; O -1.16 -1.40 1.66; Ga -0.13 2.14 1.31; In 1.13 0.58 -2.50; In -2.23 0.82 -1.70; Zn 2.48 -0.05 1.56; In -2.69 0.11 1.44; O 2.55 -1.84 0.69; O 1.07 3.03 0.24; O -0.64 1.66 -2.91; O 1.79 -1.56 -2.49", "H's_wavenumbers_cm⁻¹": [3659, 832, 698], "formation_energy_eV": {"r²SCAN": -0.95, "HSE06": -0.72, "DD-PBE0": -0.33, "HISS": -0.36, "HSE06, relaxed": -0.68}, "of_which_the_images'_correction_in_r²SCAN_eV": 0.11, "to_add_for_a_free_energy_eV": {"for its H, against 0.05 bar of H₂": {"100 °C": 0.44}}}, {"charge": "0", "searched_without": "any start from the hydroxyl beside trapped electrons, which with one electron may be a form too, and the lowest", "starting_structures": "2, of which 2 gave electrons to the conduction band", "no_form": "r²SCAN found none here, and the hybrids weren't tried."}, {"charge": "−1", "searched_as": "H⁻ on metal", "starting_structures": "45, of which 7 went to another place or bonding and 12 gave electrons to the conduction band", "hydrogen_is": "H on metal", "hydrogen": [{"nearest_O_Å": 2.586, "its_metals": "In at 1.85 Å (4 O), In at 1.90 Å (4 O)", "Bader_charge_e": -0.42}], "from_the_chosen_site_Å": 3.08, "film's_change": {"furthest_move": "O by 1.71 Å", "move_over_0.5_Å": "2 O, 2 Zn and 1 Ga", "bonds_broken": "1 In–O and 1 Ga–O", "bonds_made": "1 In–O, 1 Ga–O and 2 Zn–O"}, "atoms_within_3.5_Å_xyz": "H 0.00 0.00 0.00; In 0.08 1.82 -0.30; In -0.48 -0.93 1.58; O -1.82 1.26 -1.35; O 2.50 0.71 0.02; O 0.74 0.60 2.51; O -1.73 -2.14 0.40; O 1.48 -0.35 -2.71; O 1.32 -2.69 -0.82; Ga 2.48 0.48 1.82; O -1.31 2.70 1.10; Ga 0.69 -2.00 -2.41; O -2.11 0.18 2.52; O 0.66 -2.57 2.13; O -1.11 -1.69 -2.76; Zn 3.07 -0.21 -1.55", "H's_wavenumbers_cm⁻¹": [1517, 938, 694], "highest_filled_Kohn–Sham_level_with_over_8%_on_H,_where_near_or_over_the_valence_edge_eV": {"r²SCAN": -1.33, "HSE06": -2.26, "DD-PBE0": -3.18, "HISS": -3.1, "HSE06, relaxed": -2.31}, "formation_energy_eV": {"r²SCAN": 1.01, "HSE06": 0.86, "DD-PBE0": 0.45, "HISS": 0.58, "HSE06, relaxed": 0.83}, "of_which_the_images'_correction_in_r²SCAN_eV": 0.08, "a_lower_form_one_hop_away": {"hop": "from H on metal to a hydroxyl", "barrier_in_r²SCAN_eV": 0.78, "formation_energy_eV": {"r²SCAN": 0.75, "HSE06": 0.58, "DD-PBE0": 0.21, "HISS": 0.49, "HSE06, relaxed": 0.55}}, "to_add_for_a_free_energy_eV": {"for its H, against 0.05 bar of H₂": {"100 °C": 0.31}}}, {"charge": "−1", "searched_as": "a hydroxyl beside two trapped electrons", "starting_structures": "97, of which 57 gave electrons to the conduction band, 8 went to another place or bonding and 4 trapped their charge elsewhere in the film", "hydrogen_is": "a hydroxyl", "hydrogen": [{"nearest_O_Å": 0.977, "next_O_Å": 2.22, "between_those_O_Å": 2.79, "nearest_O's_metals": "In at 2.23 Å (5 O), In at 2.31 Å (6 O), In at 2.34 Å (3 O)", "Bader_charge_e": 0.58}], "trapped_electrons": {"of_the_highest_filled_level": "In with 3 O has 25% (and gains 0.82 e), In with 4 O has 10% (and gains 0.31 e)", "closest_of_those_metals": "In–In at 2.82 Å, against 3.28 in the perfect film"}, "from_the_chosen_site_Å": 2.27, "film's_change": {"furthest_move": "O by 1.65 Å", "move_over_0.5_Å": "3 O and 4 Zn", "bonds_broken": "2 In–O and 2 Zn–O", "bonds_made": "2 In–O, 1 Ga–O and 4 Zn–O"}, "atoms_within_3.5_Å_xyz": "H 0.00 0.00 0.00; O -0.77 -0.21 0.56; O -0.24 -0.47 -2.16; O 1.66 1.13 1.15; In 0.38 0.05 2.45; In -1.43 -1.84 -0.94; In -2.00 1.55 -0.38; Zn 2.79 -0.26 0.57; O 1.65 -1.51 1.87; Ga 1.18 2.78 0.57; O 2.82 -1.04 -1.18; O 1.05 2.88 -1.25; Zn 1.52 -1.21 -2.76; O -3.21 -0.02 -1.08; O -0.04 -3.38 -0.48", "H's_wavenumbers_cm⁻¹": [3562, 918, 906], "trapped_electrons'_Kohn–Sham_level_eV": {"r²SCAN": -0.59, "HSE06": -1.24, "DD-PBE0": -2.09, "HISS": -1.78, "HSE06, relaxed": -1.33}, "formation_energy_eV": {"r²SCAN": 0.77, "HSE06": 0.57, "DD-PBE0": 0.2, "HISS": 0.48, "HSE06, relaxed": 0.55}, "of_which_the_images'_correction_in_r²SCAN_eV": 0.03, "relaxed_at_+1,_in_r²SCAN_at_the_lower_cutoff": {"over_the_form_given_at_+1_eV": 0.7, "film's_furthest_atom_from_its_first_place_Å": 1.45}}], "level_(+1/−1)_from_the_conduction_edge_eV": {"r²SCAN": 0.86, "HSE06": 0.65, "DD-PBE0": 0.26, "HISS": 0.42, "HSE06, relaxed": 0.62}, "that_level_with_each_form_at_−1_eV": {"searched as H⁻ on metal": {"r²SCAN": 0.98, "HSE06": 0.79, "DD-PBE0": 0.39, "HISS": 0.47, "HSE06, relaxed": 0.76}, "searched as a hydroxyl beside two trapped electrons": {"r²SCAN": 0.86, "HSE06": 0.65, "DD-PBE0": 0.26, "HISS": 0.42, "HSE06, relaxed": 0.62}}, "that_level_with_the_lower_forms_one_hop_away_eV": {"r²SCAN": 0.85, "HSE06": 0.65, "DD-PBE0": 0.26, "HISS": 0.42, "HSE06, relaxed": 0.62}, "stable_charge_at_the_conduction_edge,_before_any_hop": {"r²SCAN": "+1", "HSE06": "+1", "DD-PBE0": "+1", "HISS": "+1", "HSE06, relaxed": "+1"}, "those_methods_agree_on_it": true, "notes": ["At charge +1, the film doesn't go back once the defect is undone, but in r²SCAN stays 0.32 eV over where it began.", "In the first form at −1, the film doesn't go back once the defect is undone, but in r²SCAN stays 0.08 eV over where it began.", "In the second form at −1, the film doesn't go back once the defect is undone, but in r²SCAN stays 0.09 eV over where it began."], "note_on_the_runs": "A run of rough relaxations has up to four, with the time of all and the steps of the longest.", "run_times": ["rough r²SCAN relaxations of a search, in our DFT code, 55 runs (168 to 169 atoms): 65 to 2,922 s each on 4 vCPUs (AMD EPYC, Intel Xeon).", "relaxations with a learned potential, and not DFT, 2 runs (169 atoms): 6 to 9 s each on one shared H100.", "rough r²SCAN relaxations of a search, in our DFT code, 5 runs (168 to 169 atoms): 41 to 399 s each on 8 vCPUs (AMD EPYC).", "r²SCAN relaxation and single point, in our DFT code, 7 runs (168 to 169 atoms): 148 to 647 s each on 8 vCPUs (AMD EPYC, Intel Xeon).", "single points in HSE06, DD-PBE0, HISS, with the search for lower states, in our DFT code, 2 runs (169 atoms): 40 to 46 s each on one H200.", "HSE06 relaxation and single point, in our DFT code, 2 runs (168 to 169 atoms): 28 to 36 s each on one H200.", "r²SCAN force constants by finite differences, in our DFT code, 3 runs (169 atoms): 212 to 1,198 s each on 8 vCPUs (AMD EPYC, Intel Xeon).", "HSE06 relaxation and single point, in our DFT code, 2 runs (169 atoms): 26 to 38 s each on one H100.", "the molecule H₂ in each method, in our DFT code (2 atoms): 114 s on 8 vCPUs (AMD EPYC).", "single points in HSE06, DD-PBE0, HISS, with the search for lower states, in our DFT code, 2 runs (168 to 169 atoms): 42 to 45 s each on one H100.", "single points in r²SCAN, HSE06, DD-PBE0, HISS, with the search for lower states, in our DFT code (168 atoms): 114 s on one H200.", "single points in HSE06, with the search for lower states, in our DFT code (168 atoms): 34 s on one H200."]}